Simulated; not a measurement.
{"formula": "La3PO3", "space_group": "C2/m", "property": "refractive index and optical absorption", "method": {"name": "r²SCAN by independent particles, moved to HSE06's gap, without excitons, local fields, phonons or spin–orbit coupling", "program": "dft", "known_error": "In our tests on 54 crystals with direct gaps over 1.2 eV, it missed the refractive index measured below the gap by 3% on average, while Abbe numbers were about a quarter too high, and absorption near the edge was often only half the measured."}, "notes": ["r²SCAN misplaces the f levels of La, so the transitions from or to them are unreliable.", "The onsets share the error of HSE06's gap. In our tests on 150 semiconductors to which it gave 1 to 4 eV, HSE06 missed the measured gap by 0.3 eV on average, and was up to about 1 eV too narrow in ionic ones.", "Coordinates of k are in the reciprocal axes of the conventional cell.", "The remaining notes are on the crystal's structure and ground state.", "The gap in r²SCAN is typically 20 to 30% too narrow, by our tests."], "caution": "Some of these results are doubtful; see the notes after them.", "values": {"refractive_index_at_long_wavelengths": 2.53, "electronic_permittivity": 6.41, "refractive_index_at_589_nm": 3.04, "refractive_index_at_589_nm_by_polarisation": {"at 6° from a": 2.64, "nearly perpendicular to the ab plane": 2.76, "along b": 3.7}, "birefringence_at_long_wavelengths": 0.231, "birefringence_at_589_nm": 1.059, "abbe_number": null, "onset_of_direct_absorption_at_1_per_μm_eV": 1.99, "onset_above_band_gap_eV": 0.11, "onset_of_direct_absorption_at_10_per_μm_eV": 2.41, "direct_absorption_at_589_nm_per_μm": 3.9, "efficiency_of_an_ideal_solar_cell_0.5_μm_thick_by_direct_absorption_percent": 21.2}, "structure": {"cell": {"a": 13.786, "b": 3.959, "c": 12.097, "beta": 118.63}, "sites": [["La", "4i", 0.1164, 0, 0.4542], ["La", "4i", 0.1286, 0, 0.8807], ["La", "4i", 0.3435, 0, 0.7921], ["P", "4i", 0.3707, 0, 0.3172], ["O", "4i", 0.0634, 0, 0.2097], ["O", "4i", 0.3126, 0, 0.5864], ["O", "4i", 0.3391, 0, 0.9923]], "relaxed_in": "r²SCAN", "starting_structure": "a calculated one from the Open Quantum Materials Database"}, "ground_state": {"method": "r²SCAN", "program": "dft", "energy_above_hull_meV_per_atom": 50, "magnetic_order": "none"}, "notes_on_the_results": {"notes": ["Every transition is moved up by 0.45 eV, which makes the least direct gap 1.97 eV, as in HSE06. The band gap in HSE06 is 1.88 eV, and without phonons nothing is absorbed between the two.", "The transition across r²SCAN's least direct gap, at the zone-boundary point k = (1, 0, 0), is weak: its Kane energy 2|p|²/m is 0.97 eV, as a mean over polarisations. The first transition at that point whose mean Kane energy is 1 eV or more lies 0.51 eV higher.", "Some polarisation reaches 1 per μm at 1.97 eV, and at 2.72 eV all of them do, a spread of 0.74 eV. The first polarisation lies along b and the last at 14° from a, 90° apart.", "Up to 9 eV, the mean ε₂, smoothed by 0.1 eV, has peaks of 2.5 at 2.5 eV, 6.0 at 3.4 eV, 7.0 at 4.5 eV and 6.4 at 6.7 eV.", "Light of 589 nm lies above the direct gap, so the index there is the real part of a complex one, which we haven't tested and which can change fast with the wavelength. The mean index rises by 0.0052 from 656 to 486 nm, for an Abbe number of 388.2, which doesn't count, since the crystal absorbs at or near those wavelengths.", "The mean indices, the absorption, its onsets and the efficiency are from n and k averaged over the three principal polarisations, whose permittivities are the eigenvalues of the complex tensor. The electronic permittivity is the mean of those eigenvalues in the static limit, and so needn't be the mean index squared. At 589 nm the three polarisations have indices of 2.64, 2.76 and 3.70, and coefficients 4πk/λ of 0.02, 0.05 and 12 per μm. The onsets that are given for single polarisations are for linear ones, which needn't be these. Where the polarisations differ much, a real film or powder can be far from their mean, depending on its grains' size and orientation.", "Sunlight (AM1.5G) offers 17.5 mA/cm² above the band gap of 1.88 eV, of which a film 500 nm thick on a mirror, with no reflection at its front, absorbs 14.6 by direct transitions. With only the radiative loss of a perfect absorber with that gap, a film's efficiency would be 21.2%."]}, "run_times": {"this_property": ["HSE06 single point with band energies (14 atoms, 54 k-points, bands at 2 k-points): 28 s on 16 vCPUs (AMD EPYC).", "r²SCAN single point with independent-particle optics (14 atoms, 81 k-points, 184 bands, k·p interpolation between the k-points): 55 s on 4 vCPUs (AMD EPYC).", "r²SCAN single point with independent-particle optics (14 atoms, 81 k-points, 1 k-point for the optics, 95 empty bands): 19 s on 4 vCPUs (AMD EPYC).", "Together these used 12 vCPU-minutes."]}}